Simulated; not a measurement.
{"step": "Al(CH3CH(CH2)CH3)2F* → Al(CH3CH(CH2)CH3)2* + F*", "abbreviations": {"CH3CH(CH2)CH3": "isobutyl, C4H9"}, "face": "D0₂₃-ZrAl₃(110)", "about": "Part of a network of reactions for the thermal atomic layer deposition of ZrAl3 on itself. The slab was cut from the crystal at rev-vdW-DF2's lattice (a = 4.007, c = 17.296 Å), and is 8.6 Å thick, with its lowest 57% of atoms held and Al outermost. In rev-vdW-DF2 it had the lowest surface energy of 26 endings of 5 low-index faces that aren't polar, each in its smallest cell, at chemical potentials midway between those of the film's equilibria with its two neighbouring solids. In rev-vdW-DF2's tests of this slab with Cl, CO and an adatom, a finer k-mesh than the energies' moved an energy of adsorption by up to 0.03 eV (1.9%), a wider cell (where the site was the same) by 0.01 eV (0.7%), and more held layers by 0.05 eV (3.6%), where the percentages are of those energies' mean size. The film is taken to be this form of the crystal, though it may grow in another, or be amorphous.", "method": "Plane-wave PAW DFT in our DFT code. rev-vdW-DF2 made the structures and vibrations, from starts that learned potentials proposed, and r²SCAN+rVV10, optB88-vdW and RPBE are single points on those structures. optB88-vdW is close kin to rev-vdW-DF2, so their agreement shows little, and RPBE has no dispersion, so it binds large fragments too weakly. A star marks what is adsorbed. Each fragment is alone in its cell on a clean face, where a film that grows is crowded and rough. Energies are electronic, with no zero-point energy unless they say so. The slab is Al110Zr30, with its lowest 80 atoms held, in a cell of 2.45 nm² by 27.5 Å, with a dipole correction. Its k-mesh is 2×2 shifted for structures and 2×2 shifted for energies, which are extrapolated from a Gaussian smearing of 0.2 eV. Each energy had a search for lower electronic states. rev-vdW-DF2's also tested for a magnet, and the other methods have spin only where it found one. Wavenumbers are with the slab held still, so by the reduced mass the stretch of a bond to one of its atoms is too low, by up to about half where that atom is much the lighter. Reactants and products are each at their lowest found, and apart, from runs that aren't among those timed here. Free molecules and solids were relaxed in rev-vdW-DF2 too, in cells and meshes of their own, and each method has one cutoff for them and the slab. Atoms count as bonded within 1.22 times the sum of their covalent radii plus 0.1 Å, and hollows of different stacking aren't told apart.", "search": "The learned potential PET-MAD began 18 scans and 40 guesses with the bonds half made, and refined the lowest, which it also tried at 24 other places. Another learned potential climbed from 32 copies of the lowest tops. DFT tried 3 of the lowest paths, and a lower one may exist. Moves between sites and conformers are taken to be faster than the step. One calculator jumped between all these structures, which is the likely cause of any warning on its trajectory's energy.", "known_errors": ["Against 15 barriers of small molecules on Ru, Rh, Ir and NiAl, derived from measurements (three are those of functionals that match molecular beams, one of them RPBE), the mean absolute error was 0.41 eV (46% of the mean size) in rev-vdW-DF2, 0.50 (55%) in r²SCAN+rVV10, 0.35 (39%) in optB88-vdW and 0.16 (18%) in RPBE. On average rev-vdW-DF2 put the 7 from the gas 0.56 eV (77%) too low, the 5 splittings on the surface 0.29 eV (31%) too low and the 3 recombinations 0.28 eV (22%) too high. In rev-vdW-DF2, 29 differences between them of over 0.2 eV (0.87 on average) were 58% off, and 86% had the right sign. So rev-vdW-DF2 missed our pass mark (0.2 eV and 25%, with differences under 50% off and 85% right in sign). RPBE met it. Trends between faces are barely tested. No measured case had a halogen, a precursor or a large ligand, or was on Mo or a silicide.", "In all 26 whole reactions that were checked against tabulated enthalpies (of metal halides, carbonyls and RuO₄), all four methods put the way from the gaseous precursor to the film too far uphill, by a mean 1.6 to 1.9 eV a molecule (47% to 57% of the mean size). Their spread doesn't show this error, and how it's shared among the steps is unknown.", "A random 162 steps were searched again on PET-MAD alone, about three times as hard and from another seed. In rev-vdW-DF2 its top was over 0.1 eV lower (about 14% of a typical barrier) in 24, and that much higher in 11. Only 10 of the lower ones were converged saddles that lead to the products, and those were at most 0.5 eV lower.", "As a test of the program alone, VASP made r²SCAN+rVV10 single points on the same structures for 1099 steps of smaller fragments without spin. Its barriers differed from our DFT code's by a mean 0.004 eV (0.6% of their mean size), and by at most 0.03."], "outcome": "The top is a saddle that was converged on DFT's forces, with a negative curvature along its mode. DFT relaxations from its two sides gave the structures before and after it. Those could stop at 0.05 eV/Å, so either may be a shelf and no true minimum.", "top_above_the_reactants_eV": {"rev-vdW-DF2": 0.39, "r²SCAN+rVV10": 0.5, "optB88-vdW": 0.42, "RPBE": 0.34, "range": "0.16 eV, 39% of their mean size (0.11 eV without RPBE)"}, "top_above_the_free_molecule_eV": {"rev-vdW-DF2": -1.38, "r²SCAN+rVV10": -1.48, "optB88-vdW": -1.41, "RPBE": -0.07, "range": "1.41 eV, 130% of their mean size (0.10 eV without RPBE)", "signs": "agree"}, "reaction_energy_eV": {"rev-vdW-DF2": 0.15, "r²SCAN+rVV10": 0.22, "optB88-vdW": 0.19, "RPBE": 0.14, "range": "0.08 eV, 46% of their mean size (0.07 eV without RPBE)", "signs": "agree"}, "rates": {"about": "By transition-state theory, at kT/h over the highest in free energy of the top and the two sides, with no tunnelling, diffusion or count of equivalent paths. Where two fragments meet, a constant is per site, and is to be multiplied by both coverages. The adsorbate's atoms vibrate harmonically on a rigid slab, with imaginary modes and those under 50 cm⁻¹ raised to that, which understates the entropy of what is loosely bound.", "°C": [200, 300, 400], "forward": {"rev-vdW-DF2_zero_point_change_to_the_top_eV": -0.03, "rev-vdW-DF2_prefactor_over_the_top_at_300_°C_per_s": "8.7e+12", "log10_rate_constant_per_s": {"rev-vdW-DF2": [9.0, 9.7, 10.2], "r²SCAN+rVV10": [7.8, 8.7, 9.4], "optB88-vdW": [8.7, 9.5, 10.0], "RPBE": [9.5, 10.1, 10.6], "range": [1.7, 1.4, 1.2], "range_without_RPBE": [1.2, 1.0, 0.8]}}, "backward": {"rev-vdW-DF2_zero_point_change_to_the_top_eV": 0.0, "rev-vdW-DF2_prefactor_over_the_top_at_300_°C_per_s": "5.3e+12", "log10_rate_constant_per_s": {"rev-vdW-DF2": [10.1, 10.6, 10.9], "r²SCAN+rVV10": [9.7, 10.2, 10.6], "optB88-vdW": [10.4, 10.8, 11.1], "RPBE": [10.6, 10.9, 11.2], "range": [0.9, 0.7, 0.6], "range_without_RPBE": [0.7, 0.6, 0.5]}}, "from_the_gas": {"about": "Of an ideal gas that is trapped at every collision, and then either leaves or takes this step, on 15 sites a nm².", "collisions_per_site_and_s_at_10_Pa": [6400.0, 5800.0, 5300.0], "log10_chance_per_collision": {"rev-vdW-DF2": [0.0, 0.0, 0.0], "r²SCAN+rVV10": [0.0, 0.0, 0.0], "optB88-vdW": [0.0, 0.0, 0.0], "RPBE": [-5.6, -5.6, -5.6], "range": [5.6, 5.6, 5.6], "range_without_RPBE": [0.0, 0.0, 0.0]}}}, "in_rev-vdW-DF2": {"apart": {"Al(CH3CH(CH2)CH3)2F*": "Al to 3 Al and 1 Zr; C to 1 Al; F to 1 Al", "Al(CH3CH(CH2)CH3)2*": "Al to 3 Al and 1 Zr; C to 1 Al", "F*": "F to 2 Al"}, "along_the_path": {"before": {"eV_against_the_top_on_the_structures_mesh": -0.35, "parting_Al1–F28_Å": 1.88, "bonded": "Al to 3 Al and 1 Zr; C to 1 Al; F to 1 Al"}, "top": {"eV_against_the_top_on_the_structures_mesh": 0.0, "parting_Al1–F28_Å": 3.31, "bonded": "Al to 3 Al and 1 Zr; C to 1 Al; F to 1 Al"}, "after": {"eV_against_the_top_on_the_structures_mesh": -0.21, "parting_Al1–F28_Å": 3.74, "bonded": "Al to 3 Al and 1 Zr; C to 1 Al; F to 2 Al"}}, "at_the_top": {"bonds_to_the_slab_Å": {"Al1–Al(s)": [2.65, 2.9, 3.07], "Al1–Zr(s)": [2.81], "C2–Al(s)": [2.19], "F28–Al(s)": [1.74]}, "own_bonds_Å": {"Al1–C2": 2.29, "C2–C5": 1.54, "C5–C7": 1.53, "C5–C11": 1.53, "Al1–C15": 1.99, "C15–C18": 1.54, "C18–C20": 1.53, "C18–C24": 1.53}, "bader_charge_e": -1.44, "bader_charges_e": {"Al1": 1.06, "C2": -0.86, "C5": 0.08, "C7": 0.01, "C11": 0.02, "C15": -0.67, "C18": 0.08, "C20": 0.01, "C24": 0.02, "F28": -0.92}, "work_function_eV": {"clean": 4.21, "with_it": 4.13}, "d_band_centre_of_the_bonded_atoms_when_clean_eV": 1.24, "largest_move_of_a_slab_atom_Å": 0.2, "wavenumbers_cm-1": "72i 31 33 40 52 62 73 82 112 122 136 175 185 190 212 238 244 255 275 299 346 374 379 396 417 489 498 535 623 659 797 802 890 892 924 926 936 942 978 989 1039 1052 1138 1145 1152 1160 1176 1180 1273 1284 1301 1303 1345 1350 1358 1364 1373 1387 1423 1431 1436 1437 1446 1447 1448 1456 2747 2835 2837 2887 2900 2902 2921 2923 2929 2939 2959 2985 2986 2990 2993 2994 2996 3001", "structure_Å": "Al1 0.00 0.00 1.28; C2 -0.13 2.16 2.03; H3 0.51 3.04 1.79; H4 0.52 1.65 2.77; C5 -1.40 2.66 2.75; H6 -2.08 3.09 1.98; C7 -2.17 1.53 3.43; H8 -3.11 1.91 3.87; H9 -1.58 1.09 4.25; H10 -2.43 0.72 2.73; C11 -1.07 3.79 3.73; H12 -0.59 4.64 3.21; H13 -1.98 4.17 4.22; H14 -0.38 3.44 4.51; C15 0.46 -1.02 2.93; H16 0.17 -0.48 3.85; H17 -0.18 -1.93 2.91; C18 1.94 -1.43 3.01; H19 2.26 -1.82 2.02; C20 2.83 -0.24 3.35; H21 3.90 -0.52 3.38; H22 2.56 0.18 4.34; H23 2.74 0.58 2.61; C24 2.16 -2.57 4.02; H25 3.21 -2.87 4.06; H26 1.86 -2.24 5.03; H27 1.55 -3.45 3.76; F28 -3.08 -1.18 1.60; Zr(s) -0.12 -0.53 -1.48; Al(s) -2.31 -1.65 0.12; Al(s) -0.22 2.21 -0.15; Al(s) 2.31 0.62 -0.36"}}, "notes": ["Whatever has over nine atoms other than H is in a wider cell than the rest. Each energy is taken against its own cell's clean slab.", "No barrier was sought between the gas and its adsorbed state."], "run_times": ["a search for a fragment's poses with the learned potential PET-MAD (168 atoms): 1,403 s on 16 vCPUs (AMD EPYC).", "a search for a step's saddles with the learned potential PET-MAD (168 atoms): 3,570 s on 16 vCPUs (Intel Xeon).", "rev-vdW-DF2 search for a saddle and its ends in our DFT code, with the learned potential PET-MAD choosing the steps (168 atoms): 1,679 s on 16 vCPUs (AMD EPYC).", "rev-vdW-DF2 relaxation of a slab in our DFT code (140 atoms): 65 s on 16 vCPUs (AMD EPYC).", "rev-vdW-DF2 single point on a slab in our DFT code, with a search for lower electronic states, 3 runs (140 to 168 atoms): 54 to 376 s each on 16 vCPUs (AMD EPYC).", "r²SCAN+rVV10 single point on a slab in our DFT code, with a search for lower electronic states, 2 runs (140 to 168 atoms): 216 to 318 s each on 16 vCPUs (Intel Xeon).", "optB88-vdW single point on a slab in our DFT code, with a search for lower electronic states, 2 runs (140 to 168 atoms): 87 to 243 s each on 16 vCPUs (Intel Xeon).", "RPBE single point on a slab in our DFT code, with a search for lower electronic states, 2 runs (140 to 168 atoms): 33 to 50 s each on 16 vCPUs (AMD EPYC).", "searches for saddles and their ends with a learned potential, and not DFT (168 atoms): 19 s on one shared H100.", "rev-vdW-DF2 force constants of an adsorbate by finite differences in our DFT code, 5 runs (168 atoms): 1,332 to 2,035 s each on 16 vCPUs (AMD EPYC, Intel Xeon)."]}